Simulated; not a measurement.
{"property": "formation energy and charge levels of a defect in a 2D semiconductor or insulator", "host": "monolayer SnO (litharge type)", "formula": "SnO", "defect": "N on a site of O", "symbol": "N_O", "series": ["Atoms on a site of O, in monolayer SnO, with what is put in changing", "Monolayers with N on the site of an anion, with the host changing"], "method": "Plane-wave PAW DFT in our DFT code, on a free-standing monolayer that repeats only in its plane, with no symmetry and no vibrations. r²SCAN+rVV10 made 63 rough relaxations in a cell of 64 sites at one k-point, from different sites, remade bonds, random moves and net spins, and from the lowest neutral shapes among 120 relaxations in the learned potential PET-MAD and in another. r²SCAN+rVV10 relaxed the lowest few at each charge in the main cell of 100 sites at Γ, and HSE06, which has no dispersion here, relaxed the lowest few of those, and each charge's shape at the next. r²SCAN+rVV10 also tried HSE06's lowest. rev-vdW-DF2 relaxed only r²SCAN+rVV10's lowest, or failing that HSE06's. Each of these three functionals has its own lattice, which is held. Forces were brought under 0.025 eV/Å. The charges from −2 to +2 were tried. The screened hybrid is a single point on HSE06's structure. It is r²SCAN with a share of exact exchange that follows the sheet's calculated screening, from 21% at short range to 100% at long range. Spin–orbit coupling is only in the values that name it, which are single points with any moment along the normal. Each listed charge's lowest state in the main cell was tested by our DFT code's search for lower electronic states. A charged cell is corrected to a lone defect by our own form of the dielectric-slab correction (after Komsa and others, Phys. Rev. X 4, 031044), with r²SCAN+rVV10's static polarisabilities and the far atoms' potentials.", "lab_check_and_known_error": "This kind missed its lab check for levels, sites and ionisation energies, and passed it for the type of doping. The levels were measured by tunnelling in Mo and W dichalcogenides on substrates, while these sheets are free, and are themselves uncertain by 0.1 to 0.35 eV. With spin–orbit shifts added, HSE06's one-electron levels missed 21 measured depths by 0.30 eV on average (14% of the gap, against a mark of 10%), mostly by being shallower, and ordered 87% of clearly different pairs rightly. Its charge transition levels missed 12 by 0.29 eV (15%), the screened hybrid's by 0.27 (14%), and both ordered only 55% rightly. HSE06 had the measured type of doping in 24 of 26 cases, and the site, shape or spin in 10 of 14, some of them measured on thicker crystals, and two hosts' ionisation energies missed by 3% on average. Before doubtful measurements were set aside those were 25 of 29, 10 of 15 and, for three hosts, 6%. No formation energy was checked against a measurement. In r²SCAN+rVV10, and mostly in Mo and W dichalcogenides, a cell about twice as large moved formation energies and levels by 0.02 eV on average (under 1% of the mean energy or gap), though a shallow carrier's can move by 0.2. In that functional VASP repeated 49 formation energies to 0.02 eV on average (0.7% of their mean size), and 99 levels to under 0.01 eV (0.3% of the gap). In 59 cases from across this kind, a search with three times the starts found an HSE06 state that was over 0.1 eV lower (4% of a typical gap) at 10 of 195 charges, by up to 0.85 eV, though at none in a Mo or W dichalcogenide.", "definitions": "A defect counts as named while its guests stay near their sites and no other atom leaves its own by most of a bond. Other defects of the same atoms, such as swaps, weren't searched in full. Charge transition levels are thermodynamic, between the lowest shapes and spins found at each charge, and include the weakly screened energy of charging a sheet in vacuum. Of the band gaps, only the screened hybrid's and G₀W₀'s have that energy too, so a level just beyond another method's edge (a negative depth) can be inside a free sheet's gap. The screened hybrid's depths can be a few tenths of an eV too large, as its gap is mostly wider than G₀W₀'s and lacks spin–orbit coupling. A substrate or a dielectric would narrow the gap, and make donors and acceptors shallower. A carrier spreads over the cell if its mean weight on the outer half of the atoms is over 60% of that on all. A charge that is only such a carrier isn't counted, and a method that doesn't hold a charge has no value for its levels. A defect that is positive at mid-gap acts as a donor, and one that is negative as an acceptor, while a neutral one may still be a deep trap. There two charges are given where a level lies within 0.1 eV, and a neutral defect's spread carrier counts as given up. The screening length is 2π times the in-plane polarisability. One-electron levels are Kohn–Sham eigenvalues above that method's valence band, aligned by the far atoms with no charge correction. They're among the ten bands on either side of the last filled one, less those that spread over the cell. Without spin or spin–orbit coupling each holds two electrons. HSE06's solid reservoirs have r²SCAN+rVV10's cells, which are scaled to its own minimum unless they hold layers, chains or molecules. In a limit that is rich in one of the host's elements, the monolayer sets the other's, and no further compound is considered. A method in which the monolayer is unstable against its elements has no such limits. Heights count from the bent sheet, and nearest atoms are in Å from the defect's middle, with z along the normal. Moments are Hirshfeld's. A small v is a vacancy.", "notes": ["The defects' structures include a slight distortion of the whole sheet.", "N_O(+1) is counted, in r²SCAN+rVV10 and the runs that start from it, with another shape. There: One N lies 0.25 Å sideways from a site of O, with 4 Sn at 2.17 (×2) and 2.20 (×2) Å. From it, that site's other neighbours are 4 O at 2.74 Å.", "N_O(+1) bends or strains the whole cell, so its energy depends on the cell's size.", "N_O(-2) fits the model of its charge poorly, so its correction is less sure.", "At the charge +2, r²SCAN+rVV10 didn't hold a further hole at the defect.", "In the screened hybrid the charge -2 isn't listed as stable, since it's the lowest only at Fermi levels where the perfect sheet itself traps carriers, or within 0.05 eV of those."], "host_values": {"lattice_constants_Å": {"HSE06": [3.778], "r²SCAN+rVV10": [3.755], "rev-vdW-DF2": [3.815]}, "bonds_in_HSE06_Å": {"Sn–O": [2.22]}, "band_gap_eV": {"HSE06": 3.99, "screened hybrid": 5.62, "r²SCAN+rVV10": 3.42, "rev-vdW-DF2": 3.05, "r²SCAN+rVV10 with spin–orbit coupling": 3.41, "G₀W₀ from r²SCAN, on HSE06's structure": 5.5}, "valence_band_from_the_vacuum_eV": {"HSE06": -6.1, "screened hybrid": -7.05, "r²SCAN+rVV10": -5.85, "rev-vdW-DF2": -5.58, "r²SCAN+rVV10 with spin–orbit coupling": -5.86}, "static_screening_length_in_r²SCAN+rVV10_Å": 35.6, "carriers_trapped_by_the_perfect_sheet": {"about": "In the same cells and methods, the sheet with no defect was searched for a pair of holes or of electrons that traps itself, from joined atoms and broken bonds, and in HSE06 for a single carrier, from a few distortions. A positive depth means that they are lower trapped than in the band, and a negative one that the state is metastable. No barrier to trapping was calculated, and none of this was checked against a measurement.", "states": [{"carriers": "an electron", "structure_in_HSE06": "Of the host's atoms, these have drawn apart: O–Sn from 2.22 to 3.40 Å (×2). The sheet bends by 0.2 Å across the cell. The largest moment is 0.62 μB, on Sn.", "transition": "(0/-1)", "below_the_conduction_band_eV": {"HSE06": 0.28, "screened hybrid": 0.99}}, {"carriers": "two electrons", "structure_in_HSE06": "Of the host's atoms, these have drawn together: Sn–Sn from 3.78 to 2.96 Å. Of the host's atoms, these have drawn apart: O–Sn from 2.22 to 3.37 Å (×2) and O–Sn from 2.22 to 3.41 Å (×2). The sheet bends by 0.2 Å across the cell.", "transition": "(0/-2)", "below_the_conduction_band_eV": {"HSE06": 0.14, "screened hybrid": 0.84, "r²SCAN+rVV10": -0.21}}, {"carriers": "a hole", "structure_in_HSE06": "No bond is made or broken. The largest moment is 0.52 μB, on Sn.", "transition": "(+1/0)", "above_the_valence_band_eV": {"HSE06": 0.01, "screened hybrid": 0.78}}, {"carriers": "two holes", "structure_in_HSE06": "One O lies 0.25 Å from the sheet's middle plane, with 1 O at 1.45 Å and 2 Sn at 2.18 and 2.20 Å. A site of O is empty, and around it Sn–Sn is 3.74, 3.85, 3.89, 4.02, 4.16 and 4.33 Å, against 3.54 and 3.78 Å in the perfect sheet. Of the host's atoms, these have drawn apart: O–Sn from 2.22 to 2.68 Å and O–Sn from 2.22 to 2.90 Å. The sheet bends by 0.3 Å across the cell.", "transition": "(+2/0)", "above_the_valence_band_eV": {"HSE06": -1.02, "screened hybrid": -0.39, "r²SCAN+rVV10": -1.55}}]}, "formation_energy_eV_per_formula_unit": {"HSE06": -2.35, "r²SCAN+rVV10": -2.63, "rev-vdW-DF2": -2.62}}, "formation_energy_when_neutral_eV": {"from N₂ gas and O₂ gas": {"HSE06": 4.22, "r²SCAN+rVV10": 4.18, "rev-vdW-DF2": 4.16}, "on the two limits": "They are lower bounds, since a guest's own compounds with the host's elements may form first, which can raise them by several eV.", "Sn-rich, with N from N₂ gas": {"HSE06": 1.87, "r²SCAN+rVV10": 1.55, "rev-vdW-DF2": 1.54}, "O-rich, with N from N₂ gas": {"HSE06": 4.22, "r²SCAN+rVV10": 4.18, "rev-vdW-DF2": 4.16}}, "charge_with_the_Fermi_level_at_mid_gap": {"HSE06": "-1", "screened hybrid": "-1", "r²SCAN+rVV10": "-1", "rev-vdW-DF2": "-1"}, "charges_stable_within_the_gap": {"HSE06": [1, 0, -1], "screened hybrid": [1, 0, -1]}, "charge_transition_levels": [{"transition": "(+1/0)", "caution": "Some of these results are doubtful; see the notes after them.", "from_the_vacuum_eV": {"HSE06": -5.63, "screened hybrid": -5.95, "r²SCAN+rVV10": -5.9, "rev-vdW-DF2": -5.64, "r²SCAN+rVV10 with spin–orbit coupling": -5.91}, "above_the_valence_band_eV": {"HSE06": 0.47, "screened hybrid": 1.11, "r²SCAN+rVV10": -0.05, "rev-vdW-DF2": -0.06, "r²SCAN+rVV10 with spin–orbit coupling": -0.05}, "below_the_conduction_band_eV": {"HSE06": 3.52, "screened hybrid": 4.51, "r²SCAN+rVV10": 3.47, "rev-vdW-DF2": 3.1, "r²SCAN+rVV10 with spin–orbit coupling": 3.46}, "notes_on_the_results": {"caution": ["At the charge +1, r²SCAN+rVV10 has another shape or spin than HSE06, and rev-vdW-DF2 starts from that."]}}, {"transition": "(0/-1)", "from_the_vacuum_eV": {"HSE06": -4.72, "screened hybrid": -4.86, "r²SCAN+rVV10": -4.69, "rev-vdW-DF2": -4.56, "r²SCAN+rVV10 with spin–orbit coupling": -4.71}, "above_the_valence_band_eV": {"HSE06": 1.38, "screened hybrid": 2.19, "r²SCAN+rVV10": 1.16, "rev-vdW-DF2": 1.02, "r²SCAN+rVV10 with spin–orbit coupling": 1.15}, "below_the_conduction_band_eV": {"HSE06": 2.61, "screened hybrid": 3.43, "r²SCAN+rVV10": 2.26, "rev-vdW-DF2": 2.02, "r²SCAN+rVV10 with spin–orbit coupling": 2.26}}, {"transition": "(-1/-2)", "from_the_vacuum_eV": {"HSE06": -1.58, "screened hybrid": -1.63, "r²SCAN+rVV10": -1.7, "rev-vdW-DF2": -1.62, "r²SCAN+rVV10 with spin–orbit coupling": -1.72}, "above_the_valence_band_eV": {"HSE06": 4.52, "screened hybrid": 5.43, "r²SCAN+rVV10": 4.16, "rev-vdW-DF2": 3.96, "r²SCAN+rVV10 with spin–orbit coupling": 4.14}, "below_the_conduction_band_eV": {"HSE06": -0.53, "screened hybrid": 0.19, "r²SCAN+rVV10": -0.74, "rev-vdW-DF2": -0.91, "r²SCAN+rVV10 with spin–orbit coupling": -0.74}, "notes_on_the_results": {"caution": ["In HSE06 and the screened hybrid the perfect sheet's own level for trapped electrons is deeper than this one or within 0.2 eV of it, so in this step the defect holds them little better, if at all."]}}], "agreement_of_the_methods": "HSE06, r²SCAN+rVV10 and rev-vdW-DF2 agree on the sign of the formation energy from the elements, and span 0.06 eV, or 1% of the largest. HSE06, screened hybrid, r²SCAN+rVV10 and rev-vdW-DF2 agree on its charge at mid-gap. From the vacuum, the 4 functionals' (+1/0) levels span 0.32 eV, or 8% of HSE06's gap. From the vacuum, the 4 functionals' (0/-1) levels span 0.30 eV, or 8% of HSE06's gap. From the vacuum, the 4 functionals' (-1/-2) levels span 0.12 eV, or 3% of HSE06's gap.", "states": [{"charge": 1, "method": "HSE06", "net_spin_μB": 0, "structure": "One O lies 0.84 Å along the normal and 0.68 Å sideways from a site of O, with 3 Sn at 1.95, 2.21 and 2.25 Å. From it, that site's other neighbours are 1 Sn at 3.53 Å. One N lies 0.19 Å along the normal and 0.07 Å sideways from a site of O, with 4 Sn at 1.99, 2.25, 2.28 and 2.31 Å. Those two sites are 3.78 Å apart, in one plane of atoms. Of the host's atoms, these have drawn together: Sn–Sn from 3.54 to 3.18 Å. Of the host's atoms, these have drawn apart: O–Sn from 2.22 to 2.72 Å. The sheet bends by 0.5 Å across the cell.", "Bader_charges_e": ["O -1.29", "N -1.55"], "one_electron_levels_in_the_gap_eV": {"HSE06": ["2.42: empty, 58% on Sn, 26% on O, 16% on N", "3.48: empty, 70% on Sn, 30% on O", "3.91: empty, 69% on Sn, 29% on O"], "r²SCAN+rVV10 with spin–orbit coupling": ["0.40 (×2): empty"]}, "charge_correction_eV": 0.76, "nearest_atoms": ["O 1.25 0.46 -0.57", "N -2.55 -0.24 0.12", "Sn -0.58 -0.05 -0.14", "Sn 1.67 1.77 1.16", "O -0.13 -1.75 0.77", "Sn -2.73 -2.01 1.50", "Sn 3.31 -0.17 -1.24", "Sn -4.47 -0.33 -1.09", "Sn -2.90 1.64 1.41", "O 3.12 -1.73 0.23", "O 3.49 1.73 -0.13", "Sn 1.69 -2.18 1.75", "O -0.65 1.78 0.76", "O -4.50 -2.16 0.26", "O -4.68 1.51 0.04", "O 1.40 3.50 0.01"], "next_states_found": [{"higher_by_eV": {"HSE06": 0.17}, "net_spin_μB": 0, "structure": "One N lies 0.05 Å along the normal from a site of O, with 4 Sn at 2.13 (×2) and 2.24 (×2) Å. The sheet bends by 0.2 Å across the cell. Its moments are opposed (a broken-symmetry state), so this isn't a true gap between multiplets."}, {"higher_by_eV": {"HSE06": 0.21}, "net_spin_μB": 2, "structure": "One N lies 0.22 Å along the normal from a site of O, with 4 Sn at 2.09 (×2) and 2.26 (×2) Å."}]}, {"charge": 0, "method": "HSE06", "net_spin_μB": 1, "structure": "One N lies 0.06 Å along the normal and 0.09 Å sideways from a site of O, with 4 Sn at 2.13, 2.20 (×2) and 2.22 Å.", "largest_moments_μB": ["Sn 0.33", "N 0.27", "Sn 0.08", "Sn 0.08", "O 0.06"], "Bader_charges_e": ["N -1.53"], "one_electron_levels_in_the_gap_eV": {"HSE06": ["0.29: up, filled, 58% on Sn, 24% on O, 18% on N", "0.13: down, filled, 62% on Sn, 32% on O, 7% on N", "0.23: down, filled, 62% on Sn, 26% on O, 12% on N", "1.47: down, empty, 59% on Sn, 22% on N, 19% on O"], "r²SCAN+rVV10 with spin–orbit coupling": ["0.12 (×2): filled", "0.25: filled", "0.83: empty"]}, "nearest_atoms": ["N 0.00 0.00 0.00", "Sn 1.94 0.09 -0.87", "Sn -0.11 1.86 1.16", "Sn 0.04 -1.85 1.16", "Sn -1.93 -0.07 -1.11", "O 1.95 1.95 0.22", "O 2.12 -1.78 0.16", "O -1.93 -1.98 0.11", "O -2.06 1.85 -0.01"]}, {"charge": -1, "method": "HSE06", "net_spin_μB": 0, "structure": "One N lies 0.14 Å along the normal from a site of O, with 4 Sn at 2.17 Å.", "Bader_charges_e": ["N -1.66"], "one_electron_levels_in_the_gap_eV": {"HSE06": ["0.04 (×3): filled, 61% on Sn, 37% on O", "0.11: filled, 60% on Sn, 35% on O, 5% on N", "0.22: filled, 62% on Sn, 31% on O, 8% on N", "0.65: filled, 58% on Sn, 23% on N, 19% on O"], "r²SCAN+rVV10 with spin–orbit coupling": ["0.00 (×2): filled", "0.04 (×6): filled", "0.18 (×2): filled", "0.25 (×2): filled", "0.70 (×2): filled"]}, "charge_correction_eV": 0.74, "nearest_atoms": ["N 0.00 0.00 0.12", "Sn 1.75 -0.02 -1.16", "Sn -1.75 0.04 -1.16", "Sn -0.03 -1.91 1.13", "Sn 0.03 1.91 1.13", "O 1.87 2.05 -0.13", "O -1.79 2.12 -0.09", "O -1.88 -2.03 -0.12", "O 1.82 -2.10 -0.08"], "next_states_found": [{"higher_by_eV": {"HSE06": 0.03}, "net_spin_μB": 0, "structure": "One N lies on a site of O, with 4 Sn at 2.17 Å."}]}, {"charge": -2, "method": "HSE06", "net_spin_μB": 1, "structure": "One O lies 0.81 Å along the normal and 0.60 Å sideways from a site of O, with 3 Sn at 2.10 (×2) and 2.12 Å. From it, that site's other neighbours are 1 Sn at 3.18 Å. One N lies 0.15 Å along the normal and 0.12 Å sideways from a site of O, with 4 Sn at 2.15 (×2) and 2.17 (×2) Å.", "largest_moments_μB": ["Sn 0.44", "Sn 0.21"], "Bader_charges_e": ["O -1.36", "N -1.66"], "one_electron_levels_in_the_gap_eV": {"HSE06": ["0.04: up, filled, 61% on Sn, 39% on O", "0.08: up, filled, 61% on Sn, 33% on O, 5% on N", "0.20: up, filled, 62% on Sn, 32% on O, 7% on N", "0.59: up, filled, 59% on Sn, 22% on N, 19% on O", "2.53: up, filled, 75% on Sn, 25% on O", "3.90: up, empty, 72% on Sn, 28% on O", "0.04 (×2): down, filled, 60% on Sn, 38% on O", "0.09: down, filled, 61% on Sn, 35% on O", "0.21: down, filled, 61% on Sn, 32% on O, 6% on N", "0.59: down, filled, 59% on Sn, 22% on N, 19% on O", "3.67: down, empty, 74% on Sn, 26% on O"], "r²SCAN+rVV10 with spin–orbit coupling": ["0.05 (×2): filled", "0.09 (×2): filled", "0.14 (×2): filled", "0.23 (×2): filled", "0.64 (×2): filled", "2.37: filled", "3.19: empty"]}, "charge_correction_eV": 2.88, "nearest_atoms": ["O -2.50 -0.89 -0.84", "N 5.06 2.39 0.13", "Sn -2.49 0.23 0.96", "Sn 3.32 2.31 -1.17", "Sn -4.50 -1.36 -1.32", "Sn -0.51 -1.42 -1.30", "Sn 6.81 2.34 -1.13", "Sn 5.04 4.30 1.10", "Sn 5.05 0.49 1.18", "Sn -2.55 -3.17 1.38", "O -4.34 -3.04 0.04", "O -0.78 -3.13 0.03", "O -0.37 0.37 -0.01", "O -4.62 0.39 0.01", "O 3.29 0.29 -0.12", "O 6.87 0.27 -0.06", "O 3.18 4.41 -0.08", "O 6.91 4.47 -0.13", "O -2.48 2.19 -0.28"]}], "lowest_neutral_shapes_of_the_search": [{"method": "r²SCAN+rVV10, roughly, in the small cell", "above_the_lowest_eV": 0.0, "net_spin_μB": 1, "structure": "One N lies on a site of O, with 4 Sn at 2.17 (×2) and 2.19 (×2) Å. From it, that site's other neighbours are 4 O at 2.75 Å."}, {"method": "r²SCAN+rVV10, roughly, in the small cell", "above_the_lowest_eV": 1.65, "net_spin_μB": 1, "structure": "One Sn lies 1.90 Å inwards and 0.19 Å sideways from a site of Sn, with 3 O at 2.05, 2.07 and 2.12 Å, 1 N at 2.08 Å and 4 Sn at 3.16, 3.18 and 3.21 (×2) Å. One N lies 0.35 Å along the normal from a site of O, with 4 Sn at 2.08, 2.21, 2.23 and 2.29 Å. From it, that site's other neighbours are 4 O at 2.75 (×2), 2.99 and 3.06 Å. Those two sites are 2.21 Å apart. Of the host's atoms, these have drawn apart: O–Sn from 2.21 to 2.79 Å and O–Sn from 2.21 to 3.18 Å. The sheet bends by 0.3 Å across the cell."}], "run_times": ["r²SCAN+rVV10 single point in our DFT code (64 atoms): 26 s on 4 vCPUs (AMD EPYC).", "r²SCAN+rVV10 rough relaxations of the search, up to eight in turn, in our DFT code, 14 runs (64 atoms): 109 to 5,930 s each on 4 vCPUs (AMD EPYC, Intel Xeon).", "relaxations with a learned potential, and not DFT (64 atoms): 8 s on one shared H100.", "relaxations with the learned potential PET-MAD, and not DFT (64 atoms): 136 s on 16 vCPUs (AMD EPYC).", "r²SCAN+rVV10 single point in our DFT code, 6 runs (100 atoms): 32 to 165 s each on 16 vCPUs (AMD EPYC, Intel Xeon).", "r²SCAN+rVV10 relaxation in our DFT code, 8 runs (100 atoms): 58 to 404 s each on 16 vCPUs (AMD EPYC, Intel Xeon).", "HSE06 single point in our DFT code (100 atoms): 16 s on one H200.", "HSE06 relaxation in our DFT code, 8 runs (100 atoms): 14 to 32 s each on one H200.", "HSE06 relaxation in our DFT code, 4 runs (100 atoms): 24 to 111 s each on one H100.", "HSE06 search for a lower electronic state in our DFT code, 3 runs (100 atoms): 33 to 44 s each on one H200.", "r²SCAN+rVV10 search for a lower electronic state in our DFT code, 5 runs (100 atoms): 122 to 937 s each on 16 vCPUs (AMD EPYC, Intel Xeon).", "screened hybrid single point in our DFT code (100 atoms): 31 s on one H200.", "screened hybrid single point with a search for a lower electronic state in our DFT code, 3 runs (100 atoms): 38 to 96 s each on one H200.", "rev-vdW-DF2 single point in our DFT code (100 atoms): 28 s on 16 vCPUs (AMD EPYC).", "rev-vdW-DF2 relaxation with a search for a lower electronic state in our DFT code, 4 runs (100 atoms): 93 to 377 s each on 16 vCPUs (AMD EPYC, Intel Xeon).", "r²SCAN+rVV10 spin–orbit single point in our DFT code (100 atoms): 14 s on one H100.", "r²SCAN+rVV10 spin–orbit single point with a search for a lower electronic state in our DFT code, 3 runs (100 atoms): 13 to 23 s each on one H200.", "HSE06 search for a lower electronic state in our DFT code (100 atoms): 1,149 s on 16 vCPUs (AMD EPYC).", "HSE06 search for a lower electronic state in our DFT code (100 atoms): 42 s on one H100.", "screened hybrid single point with a search for a lower electronic state in our DFT code (100 atoms): 112 s on one H100.", "r²SCAN+rVV10 spin–orbit single point with a search for a lower electronic state in our DFT code (100 atoms): 28 s on one H100."]}